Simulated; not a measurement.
{"formula": "Si2NCl5", "space_group": "P2_1/c", "property": "band gap", "method": {"name": "HSE06, without phonons or spin–orbit coupling, but for the values that name the coupling", "program": "dft", "known_error": "In our tests on crystals of molecules or rare-gas atoms, HSE06's gap was 2 to 4.6 eV narrower than our G₀W₀'s and 3.8 narrower than one measured band gap, though 0.3 above one edge of absorption."}, "notes": ["HSE06's band edges were sought on its k-mesh, at points where the ground state's bands lie at or near their edges, and where its own levels pointed to a narrower gap. So a place that symmetry doesn't fix is usually taken from those bands, and is only rough.", "Coordinates of k are in the reciprocal axes of the conventional cell."], "structure": {"cell": {"a": 6.342, "b": 12.579, "c": 11.019, "beta": 111.6}, "sites": [["Si", "4e", 0.0678, 0.0908, 0.4919], ["Si", "4e", 0.2939, 0.5043, 0.2731], ["N", "4e", 0.1375, 0.5071, 0.1108], ["Cl", "4e", 0.05, 0.7257, 0.9561], ["Cl", "4e", 0.0977, 0.0289, 0.8778], ["Cl", "4e", 0.3133, 0.1307, 0.4242], ["Cl", "4e", 0.4422, 0.6475, 0.3317], ["Cl", "4e", 0.469, 0.611, 0.6939]], "relaxed_in": "r²SCAN+rVV10", "starting_structure": "a measured one from the Crystallography Open Database"}, "values": {"band_gap_eV": 6.75, "gap_type": "indirect, but nearly direct", "valence_top_at": "near k = (0.15, 0, −0.38)", "conduction_bottom_at": "Γ", "least_direct_gap_eV": 6.76, "least_direct_gap_at": "Γ", "band_gap_with_spin_orbit_eV": 6.75}, "ground_state": {"method": "r²SCAN+rVV10", "program": "dft", "energy_above_hull_meV_per_atom": 30, "band_gap_eV": 5.86, "magnetic_order": "none"}, "notes_on_the_results": {"notes": ["At their nearest, the two edges' k-points lie 0.23 Å⁻¹ apart.", "Spin–orbit coupling doesn't change the gap in r²SCAN on this structure, and so is taken not to change HSE06's.", "The remaining notes are on the crystal's structure and ground state.", "Its volume ends 7% smaller than in the measured structure from which it began. The calculation leaves out thermal and zero-point expansion."]}, "run_times": {"this_property": ["HSE06 single point with band energies (32 atoms, 6 k-points, bands at 2 k-points): 82 s on 32 vCPUs (Intel Xeon).", "r²SCAN single point (32 atoms, 12 k-points): 26 s on 4 vCPUs (Intel Xeon).", "r²SCAN single point (32 atoms, 63 k-points): 11 s on 16 vCPUs (AMD EPYC).", "r²SCAN single point with band energies, 2 runs (32 atoms, 12 k-points): 10 s (bands at 15 k-points) and 20 s (bands at 49 k-points) on 16 vCPUs (AMD EPYC).", "r²SCAN+SOC single point with band energies (32 atoms, 12 k-points, with a search for the band edges): 29 min on 16 vCPUs (AMD EPYC).", "Together these used 8.7 vCPU-hours.", "Of these, the runs added for a study of the band edges with spin–orbit coupling used 7.9 vCPU-hours."]}}